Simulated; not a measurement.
{"material": "amorphous Ge₃₃Te₄₅Se₂₂", "nominal_atomic_percent": {"Ge": 33.0, "Se": 22.0, "Te": 45.0}, "how_its_cells_were_made": "A learned potential (a NEP) cooled 6 melts of about 100 atoms (starting temperature 1200 K) at 0.7 K/ps, under 0.3 GPa, and another, PET-MAD, annealed them. VASP, in r²SCAN+rVV10 without spin, then relaxed each glass's atoms and volume at 0 K. The melts were cooled under a load, which was chosen to bring six trial glasses near their measured densities. So fast a quench leaves more disorder than a real glass has, and the composition may really crystallise or unmix.", "cell": "Number 4 of 6. One cell's values scatter about the glass's.", "atoms_in_the_cell": {"Ge": 33, "Se": 22, "Te": 45}, "structure": {"method": "A learned potential's quench, last relaxed in r²SCAN+rVV10 by our DFT code.", "cubic_cell_side_angstrom": 14.722, "positions_angstrom": {"Ge": [[0.72, 8.66, 12.0], [1.65, 9.85, 8.7], [6.06, 11.32, 11.25], [3.35, 11.86, 6.17], [13.93, 9.37, 2.17], [10.19, 10.3, 12.2], [9.66, 0.81, 5.7], [10.85, 0.66, 10.56], [2.33, 14.29, 1.32], [4.81, 1.42, 7.26], [7.17, 8.61, 5.27], [2.34, 1.64, 13.22], [0.12, 1.79, 8.05], [4.16, 9.61, 11.24], [0.63, 2.9, 1.64], [7.59, 7.53, 13.87], [11.21, 9.13, 14.27], [12.02, 13.88, 7.25], [9.09, 0.57, 2.01], [3.8, 7.93, 14.3], [6.42, 6.4, 2.13], [12.55, 6.0, 8.8], [13.05, 6.72, 4.75], [10.41, 12.71, 0.17], [11.53, 12.85, 3.63], [8.16, 9.98, 8.59], [4.78, 0.05, 4.21], [14.68, 11.65, 5.49], [2.79, 2.95, 9.8], [7.13, 2.97, 4.03], [1.08, 6.31, 1.46], [0.4, 5.8, 8.6], [10.42, 5.58, 13.21]], "Se": [[3.6, 11.17, 8.57], [9.69, 13.93, 7.69], [9.0, 6.96, 11.88], [8.78, 10.04, 6.28], [4.93, 8.22, 1.65], [5.12, 9.79, 5.02], [1.28, 13.4, 6.33], [3.78, 1.12, 0.28], [11.57, 14.34, 1.48], [2.08, 6.32, 14.01], [0.42, 2.81, 14.0], [10.41, 7.04, 0.45], [7.18, 12.04, 9.27], [12.22, 8.79, 3.69], [3.5, 1.79, 5.17], [13.46, 6.0, 1.15], [2.16, 4.5, 2.53], [13.61, 9.17, 14.49], [1.38, 8.42, 2.53], [10.39, 10.59, 1.28], [6.26, 1.21, 2.65], [0.47, 3.65, 9.95]], "Te": [[9.6, 3.33, 3.21], [14.68, 10.82, 10.39], [7.54, 1.44, 9.77], [12.25, 3.79, 6.73], [2.39, 0.52, 8.97], [5.29, 7.29, 12.28], [3.15, 10.34, 13.72], [9.61, 4.93, 9.75], [0.99, 9.18, 6.18], [7.9, 13.46, 0.38], [10.54, 9.73, 9.68], [12.42, 11.37, 6.76], [8.48, 7.73, 3.18], [10.27, 2.53, 8.47], [5.25, 13.69, 12.1], [7.76, 10.51, 13.11], [5.58, 13.51, 6.36], [12.6, 0.33, 4.97], [10.46, 5.38, 5.16], [3.89, 12.79, 2.74], [11.46, 12.57, 12.53], [4.0, 3.26, 12.03], [0.86, 0.8, 3.08], [1.82, 4.95, 6.51], [2.21, 7.48, 9.84], [11.75, 1.86, 12.82], [6.54, 8.04, 9.1], [3.64, 7.79, 5.95], [6.95, 4.08, 10.3], [12.97, 7.64, 11.18], [12.76, 5.05, 12.24], [7.3, 2.33, 6.5], [13.32, 14.67, 9.44], [6.46, 6.49, 6.69], [6.82, 4.88, 0.12], [1.54, 14.17, 12.0], [4.14, 4.38, 8.08], [7.7, 0.14, 12.48], [5.43, 4.96, 4.09], [13.04, 3.78, 2.34], [12.06, 7.83, 6.98], [0.54, 13.28, 14.45], [8.78, 13.58, 4.04], [9.52, 3.21, 13.88], [14.51, 11.84, 2.84]]}}, "density": {"method": "The volume that VASP's r²SCAN+rVV10 gave after the learned potential's quench.", "known_error": "It was about 4% under the measured density in 32 chalcogenide glasses and films.", "g_per_cm3": 5.14}, "thermal_conductivity": {"method": "Calculated by the harmonic theory of Allen and Feldman, in r²SCAN+rVV10 without spin, by our plane-wave PAW DFT code. That relaxed the cell's atoms again at its volume, to 0.003 eV/Å, and found its force constants by perturbation theory, at 300 eV and Γ. They were interpolated to 4×4×4 wavevectors. The long-ranged forces of the Born charges are left out in this cell, where the filled and empty levels at that k-point, which may be a defect's, lie within 0.5 eV, and the levels there are smeared by 0.05 eV. A mode's diffusivity sums its couplings to the others by the heat flux, and we gave that sum's delta function a Gaussian's standard deviation of 0.32 meV, which is four spacings of the lower half of the modes. The modes have Bose–Einstein statistics, and the structure is frozen at every temperature. Anharmonicity, the long free paths of sound waves, any electrons' heat and a film's interfaces are left out.", "known_error": "It usually reads low, and it failed its check on changes. For about 35 chalcogenide glasses and films at room temperature, it gave a median of about 0.75 of the measured value, and 0.6 to 1.15 for eight in ten. Most bulk selenides read about 0.7, as did Ge₂Sb₂Te₅, the best-measured film, while one laboratory's films and two Te-rich glasses mostly read high. It followed the changes among bulk Ge–Ga–Se glasses, but among like tellurides it did worse than assuming none. Other temperatures are unchecked, and many such glasses soften or crystallise below 600 K.", "at_300_k_w_per_m_k": 0.14, "along_x_y_and_z_at_300_k_w_per_m_k": [0.129, 0.133, 0.159], "by_temperature_w_per_m_k": {"100 K": 0.131, "150 K": 0.136, "200 K": 0.139, "250 K": 0.14, "300 K": 0.14, "400 K": 0.141, "500 K": 0.141, "600 K": 0.142}}, "run_times": ["r²SCAN+rVV10 relaxation, perturbation theory and Allen–Feldman sums in our DFT code (100 atoms): 1,011 s on 16 vCPUs (AMD EPYC)."]}